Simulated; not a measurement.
{"formula": "ZnAl2Te2Se2", "space_group": "P1", "property": "second-order optical susceptibility", "method": {"name": "r²SCAN perturbation theory to third order, for the electrons at low frequency with the ions held, on the structure from r²SCAN+rVV10", "program": "The DFT code, with our own scripts for the figures over directions", "known_error": "In our tests on 17 crystals with gaps over 1.5 eV in r²SCAN, a main entry was typically 15% from the one measured with infrared light and at worst 3 times it, in NaNO₂, and small entries were far rougher."}, "notes": ["The response has local fields but no excitons, and keeps r²SCAN's own gap, which is about 2.4 eV on its k-mesh, though a mesh can miss the band edges.", "d is half of χ⁽²⁾, in Voigt's notation with x along a, y along b and z normal to both. Symmetry, and Kleinman's at low frequency, gives the entries that aren't listed, and all change sign in the inverted crystal.", "A powder's d is Kurtz and Perry's root mean square over orientations, which ignores phase matching. The largest d is a size, without its sign.", "The values leave out spin–orbit coupling.", "The remaining notes are on the crystal's structure and ground state.", "The gap in r²SCAN+rVV10 is typically 20 to 30% too narrow, by our tests.", "With spin–orbit coupling a gap in r²SCAN+rVV10 is usually too narrow, so it needn't be nearer the real one than the gap without."], "structure": {"cell": {"a": 5.733, "b": 5.808, "c": 6.93, "alpha": 113.56, "beta": 114.03, "gamma": 90.07}, "sites": [["Zn", "1a", 0, 0, 0], ["Al", "1a", 0.502, 0.4652, 0.0053], ["Al", "1a", 0.726, 0.2356, 0.5032], ["Te", "1a", 0.1307, 0.6093, 0.7305], ["Te", "1a", 0.8967, 0.8536, 0.275], ["Se", "1a", 0.3724, 0.3689, 0.259], ["Se", "1a", 0.6094, 0.1067, 0.7481]], "relaxed_in": "r²SCAN+rVV10", "starting_structure": "a calculated one from the Open Quantum Materials Database"}, "values": {"powder_d_pm_per_V": 22.7, "largest_d_with_pump_and_harmonic_polarised_alike_pm_per_V": 35.6, "light_polarised_for_that_d": "at θ = 55° from z and φ = −53° from x", "d_pm_per_V": {"d14": 25.9, "d22": 4.97, "d23": 4.79, "d32": -4.28, "d11": 3.35, "d31": 3.02, "d12": -2.57, "d13": 2.41, "d33": -1.53, "d16": 0.28}, "refractive_indices_for_light_polarised": {"at θ = 83° from z and φ = 179° from x": 2.543, "at θ = 54° from z and φ = 85° from x": 2.557, "at θ = 37° from z and φ = −82° from x": 2.603}, "miller_ratio_pm_per_V": 0.13}, "ground_state": {"method": "r²SCAN+rVV10", "program": "dft", "energy_above_hull_meV_per_atom": 17, "magnetic_order": "none"}, "notes_on_the_results": {"notes": ["Miller's ratio is the powder's d over the cube of the mean linear susceptibility. The run bounds its own numerical error at 0.03 pm/V in an entry of d."]}, "run_times": {"this_property": ["r²SCAN DFPT Raman tensors and χ⁽²⁾ with their ground state (7 atoms, 4×4×4 k-mesh, 294-point k-mesh for the density and further k-points of its own for the field's response): 5.5 min on 16 vCPUs (AMD EPYC)."]}}